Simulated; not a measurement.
{"formula": "BaPt5Ge3", "space_group": "Cmcm", "property": "electric field gradients and quadrupole couplings", "method": {"name": "r²SCAN", "program": "dft", "known_error": "These runs use's own PAW data, which differ from the ground state's."}, "notes": ["The gradients are for atoms at rest. Vzz is the tensor's principal value of largest size. A coupling is the size of eQVzz/h, for the isotope's tabulated quadrupole moment Q (Stone, IAEA, INDC(NDS)-0833, 2021). A site's number counts its element's sites in the structure's order.", "Spin–orbit coupling is left out, which can move the gradients at and beside Pt. In our tests it moved some heavy elements' by next to nothing, and Bi's in Bi₂Se₃ by over half."], "caution": "Some of these results are doubtful; see the notes after them.", "structure": {"cell": {"a": 4.028, "b": 12.998, "c": 12.972}, "sites": [["Ba", "4c", 0, 0.1582, 0.25], ["Pt", "4a", 0, 0, 0], ["Pt", "8f", 0, 0.2023, 0.5728], ["Pt", "8f", 0, 0.4496, 0.1443], ["Ge", "4c", 0, 0.8864, 0.25], ["Ge", "8f", 0, 0.3824, 0.5381]], "relaxed_in": "r²SCAN", "starting_structure": "a calculated one from the Alexandria database"}, "values": {"sites": {"Ba": {"Vzz_1e21_V_per_m2": 3.55, "asymmetry": 0.86, "isotope": "137Ba", "quadrupole_coupling_size_MHz": 20.3, "highest_NQR_line_MHz": 11.3}, "Pt1": {"Vzz_1e21_V_per_m2": -13.0, "asymmetry": 0.62, "Vzz_axis": "at 69° to its shortest bond (to Ge)"}, "Pt2": {"Vzz_1e21_V_per_m2": -13.1, "asymmetry": 0.22, "Vzz_axis": "at 18° to its shortest bond (to Ge)"}, "Pt3": {"Vzz_1e21_V_per_m2": -16.3, "asymmetry": 0.64, "Vzz_axis": "towards a neighbouring Pt"}, "Ge1": {"Vzz_1e21_V_per_m2": 5.08, "asymmetry": 0.45, "isotope": "73Ge", "quadrupole_coupling_size_MHz": 24.1, "highest_NQR_line_MHz": 3.94}, "Ge2": {"Vzz_1e21_V_per_m2": -8.85, "asymmetry": 0.11, "isotope": "73Ge", "quadrupole_coupling_size_MHz": 42.0, "highest_NQR_line_MHz": 6.99}}}, "ground_state": {"method": "r²SCAN", "program": "dft", "energy_above_hull_meV_per_atom": 0, "magnetic_order": "none"}, "notes_on_the_results": {"notes": ["By Löwdin's projections in the DFT code, Pt1's d orbitals hold 9.00 electrons, and dxy + dx²−y² − (dxz + dyz)/2 − dz² is 0.00, with z along the axis of Vzz; Pt2's d orbitals hold 9.03 electrons, and dxy + dx²−y² − (dxz + dyz)/2 − dz² is +0.13, with z along the axis of Vzz; Pt3's d orbitals hold 9.00 electrons, and dxy + dx²−y² − (dxz + dyz)/2 − dz² is +0.06, with z along the axis of Vzz. These counts move charge from anions to cations, so they compare only between sites with like neighbours, and to about 0.03 electron. A positive imbalance makes Vzz more positive, but uneven p orbitals, which aren't counted, often outweigh it.", "The gradient at Pt1, Pt2 and Pt3 is what is left of large parts that cancel.", "At Ba, Ge1 and Ge2, a coarser mesh of k-points may change the gradient by up to a quarter, or by 0.04 × 10²¹ V/m² where it is small.", "We haven't compared a gradient at Pt1, Pt2 and Pt3 with measurement, so the known error doesn't cover it.", "Where the asymmetry is near 1, Vzz's sign and axis say little."]}, "run_times": {"this_property": ["r²SCAN single point with electric field gradients (18 atoms, 576 k-points): 2.4 min on 4 vCPUs (Intel Xeon).", "r²SCAN single point with electric field gradients on a coarser k-mesh as a check (18 atoms, 288 k-points): 51 s on 4 vCPUs (Intel Xeon).", "r²SCAN single point (18 atoms, 288 k-points): 36 s on 16 vCPUs (AMD EPYC).", "Together these used 23 vCPU-minutes."]}}